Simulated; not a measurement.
{"formula": "MgCd3Te4", "space_group": "I-42m", "property": "point defect", "of": {"defect": "Te on Cd's site", "site": ["Cd", "4d", 0, 0.5, 0.25]}, "method": {"name": "HSE06 supercell at one k-point, with the atoms held where r²SCAN+rVV10 left them after a search in PBEsol, and corrected for its size", "program": "VASP 6.6.1, with our DFT code for the band gap and the permittivities, and pydefect 0.10.1 for the correction", "known_error": "This sort of defect wasn't checked systematically, but donors' levels deeper than 0.1 eV were 0.3 eV from measured ones on average, and anion vacancies' 0.5 eV."}, "notes": ["The remaining notes are on the crystal's structure and ground state.", "The gap in r²SCAN+rVV10 is typically 20 to 30% too narrow, by our tests.", "With spin–orbit coupling a gap in r²SCAN+rVV10 is usually too narrow, so it needn't be nearer the real one than the gap without."], "caution": "Some of these results are doubtful; see the notes after them.", "structure": {"cell": {"a": 6.497, "c": 12.993}, "sites": [["Mg", "2a", 0, 0, 0], ["Cd", "2b", 0, 0, 0.5], ["Cd", "4d", 0, 0.5, 0.25], ["Te", "8i", 0.2472, 0.2472, 0.1237]], "relaxed_in": "r²SCAN+rVV10", "starting_structure": "a calculated one from the Alexandria database"}, "values": {"host_band_gap_eV": 2.01, "stable_charges": [2, 1, 0, -2], "further_charges_may_be_stable": true, "transition_levels": [{"charges": "+2/+1", "above_valence_band_eV": 0.27, "below_conduction_band_eV": 1.75}, {"charges": "+1/0", "above_valence_band_eV": 0.56, "below_conduction_band_eV": 1.45}, {"charges": "0/-2", "above_valence_band_eV": 1.59, "below_conduction_band_eV": 0.42}]}, "ground_state": {"method": "r²SCAN+rVV10", "program": "our DFT code", "energy_above_hull_meV_per_atom": 2, "magnetic_order": "none"}, "notes_on_the_results": {"notes": ["Charges from +4 to −2 were calculated, in a supercell of 48 atoms whose images lie 12.2 Å apart. There, at one mean-value k-point, away from Γ, VASP relaxed 26 defect structures with PBEsol, and then, with r²SCAN+rVV10, the best at each charge that the defect held. A relaxation stops, often at its first step in the second functional, once it is predicted to gain under 4 meV more in the first or 8 meV in the second, and that gain is counted. One that runs out of steps may have up to 50 meV left. The size correction (after Kumagai and Oba) uses a static permittivity of 9.5. Of two sites it is on the one that is lowest at a charge of +4, by 0.01 eV in PBEsol. Its other charges were started only there, and on another site its levels may differ.", "VASP then ran HSE06 on five of the defect's structures and on the perfect cell, with the atoms held. Those are the states that were stable in r²SCAN or might become so, and the hybrid hasn't tested any other charge. The valence-band top is the perfect cell's highest level, moved by r²SCAN's step from its k-point to the true top, and the gap of 2.0 eV is HSE06's by our DFT code. These values leave out spin–orbit coupling, which narrows the ground state's gap by 0.26 eV.", "As the Fermi level rises through the gap, the defect's charge goes from +2 to +1, then 0, then −2. (+2/+1) lies 0.27 eV above the valence-band top and 1.75 eV below the conduction-band bottom. (+1/0) lies 0.56 eV above the valence-band top and 1.45 eV below the conduction-band bottom. (0/−2) lies 1.59 eV above the valence-band top and 0.42 eV below the conduction-band bottom. It takes more than one electron at once, but there the charge −1 lies 0.00 eV higher, so near that a negative U isn't shown.", "Counting from the valence-band top, the study from r²SCAN+rVV10's energies, in the same gap, has (+2/+1) at 0.21 eV; (+1/0) at 0.58 eV; (0/−1) at 1.47 eV; (−1/−2) at 1.54 eV.", "At a charge of +2, it has 4 Te at 2.94 to 2.98 Å, where Cd had 4 Te at 2.82 Å. At a charge of +1, with one unpaired electron and 88% of the atoms' spin on two Te, it has 4 Te at 2.93 to 3.37 Å, where Cd had 4 Te at 2.82 Å, and lies 0.6 Å off the site. At a charge of 0, it has 3 Te at 2.94 Å, where Cd had 4 Te at 2.82 Å (of which 1 Te is now 3.72 Å away), and lies 1.1 Å off the site. At a charge of −2, it has 1 Mg at 2.87 Å, 2 Te at 2.87 to 3.13 Å and 1 Cd at 2.90 Å, where Cd had 4 Te at 2.82 Å (of which 2 Te are now 3.85 to 3.94 Å away), and lies 1.9 Å off the site, and one Te atom has moved 1.5 Å away from the defect's site.", "That near the valence-band top, and at so high a charge, (+2/+1) may not lie in the gap at all, given the error of the correction for the cell's size.", "Places off the site weren't searched at a charge of +4, and so small an ion may lie lower at one. Only the nearest neighbours are listed, so longer bonds may be left out."]}, "run_times": {"this_property": ["Our DFT code, r²SCAN single point, 2 runs (8 atoms): 9 s (32 k-points) and 12 s (147 k-points) on 4 vCPUs (AMD EPYC).", "Our DFT code, r²SCAN single point with band energies, 3 runs (8 atoms): from 8 s (32 k-points, bands at 10 k-points) to 14 s (32 k-points, bands at 39 k-points) on 4 vCPUs (AMD EPYC), summing to 33 s.", "Our DFT code, HSE06 single point with band energies (8 atoms, 32 k-points, bands at 1 k-point): 45 s on 16 vCPUs (AMD EPYC).", "Our DFT code, r²SCAN DFPT Γ-point phonons, permittivity and Born charges with their ground state (8 atoms, 75 k-points, 7×7×7 k-mesh for the density and further k-points of its own for the field's response): 57 s on 16 vCPUs (AMD EPYC).", "pydefect, finite-size charge corrections, 28 runs: 2 to 3 s each on 4 vCPUs, summing to 68 s.", "Its runs, timed or not, include those on the perfect crystal, and the semilocal search for the defect's structures."]}}